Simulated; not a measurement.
{"formula": "Sc6Mg5Sb", "space_group": "Cmmm", "property": "relaxed structure and formation energy", "method": {"name": "r²SCAN", "program": "dft", "known_error": "On alloys and other crystals with few anions or none in our tests, it missed measured formation enthalpies by 0.05 eV per atom and volumes by 1.5% on average. Its competing phases and elements may have used any of our builds. Put on one zero, their energies agreed within 0.13 meV per atom in nine of ten, but about one magnetic run in fifty ended in another state."}, "notes": ["A learned potential took the relaxation's first steps, and DFT finished it. No distortion of lower symmetry was looked for, except any that an order of spins or orbitals brings, so the crystal may be unstable against one.", "The values with spin–orbit coupling rest on a further run, with no atom moved and the spins started along c. All the others leave it out.", "The hull is built from a list of measured and predicted phases of these elements, in the same method. Most of those were relaxed by a learned potential and then loosely by DFT, which in a few left the potential's cell as it was.", "In our tests the cohesive energies of 22 transition metals missed by 0.4 eV per atom on average, and a compound carries its elements' errors in proportion.", "The states at the Fermi level are averaged over about 0.1 eV.", "A label such as Sc1 counts that element's sites, in the structure's order.", "The formation energy is relative to hcp Sc (ferromagnetic in r²SCAN, unlike the real metal; the moments lower that metal by about 40 meV per Sc atom), hcp Mg and rhombohedral Sb.", "Our list of phases has no other structure of this formula, so none was compared."], "caution": "Some of these results are doubtful; see the notes after them.", "structure": {"cell": {"a": 5.134, "b": 15.43, "c": 6.905}, "sites": [["Sc", "4k", 0, 0, 0.2538], ["Sc", "8n", 0, 0.3344, 0.2476], ["Mg", "2b", 0.5, 0, 0], ["Mg", "4i", 0, 0.1654, 0], ["Mg", "4j", 0, 0.1746, 0.5], ["Sb", "2c", 0.5, 0, 0.5]], "relaxed_in": "r²SCAN", "before_relaxation": {"source": "a calculated one from the Alexandria database", "space_group": "Cmmm", "cell": {"a": 5.085, "b": 15.289, "c": 7.021}, "sites": [["Sc", "4k", 0, 0, 0.2522], ["Sc", "8n", 0, 0.3336, 0.2467], ["Mg", "2b", 0.5, 0, 0], ["Mg", "4i", 0, 0.1652, 0], ["Mg", "4j", 0, 0.1741, 0.5], ["Sb", "2c", 0.5, 0, 0.5]]}}, "values": {"formation_energy_eV_per_atom": -0.209, "energy_above_hull_meV_per_atom": 44, "cohesive_energy_eV_per_atom": 3.15, "band_gap_eV": 0.0, "states_at_fermi_level_per_eV_per_atom": 0.77, "unenhanced_sommerfeld_coefficient_mJ_per_K2_per_mol_of_atoms": 1.81, "density_g_per_cm3": 3.11, "volume_Å3_per_atom": 22.79, "magnetic_order": "antiferromagnetic", "kind_of_order_is_decided_in_this_method": true, "net_moment_μB_per_formula_unit": 0.0, "formation_energy_with_spin_orbit_eV_per_atom": -0.208, "band_gap_with_spin_orbit_eV": 0.0, "states_at_fermi_level_with_spin_orbit_per_eV_per_atom": 0.77, "dimensions_of_bonding": 3, "is_polar": false, "nearest_neighbours_Å": {"Sc–Mg": 3.02, "Sc–Sb": 3.08}, "neighbours": {"Sc1": "2 Sb at 3.08 Å, 6 Mg (2 at 3.10, 2 at 3.11 and 2 at 3.19 Å) and 6 Sc (1 at 3.40, 1 at 3.51 and 4 at 3.62 Å)", "Sc2": "7 Mg at 3.02 to 3.12 Å, 1 Sb at 3.09 Å and 6 Sc at 3.42 to 3.66 Å", "Mg1": "8 Sc (4 at 3.07 and 4 at 3.11 Å), 2 Sb at 3.45 Å and 4 Mg at 3.62 Å", "Mg2": "8 Sc (4 at 3.08, 2 at 3.10 and 2 at 3.12 Å) and 6 Mg (2 at 3.46, 2 at 3.62 and 2 at 3.66 Å)", "Mg3": "8 Sc (2 at 3.02, 4 at 3.11 and 2 at 3.19 Å) and 4 Mg at 3.46 Å", "Sb": "8 Sc (4 at 3.08 and 4 at 3.09 Å) and 2 Mg at 3.45 Å [4 more Mg at 3.72 Å]"}, "lowest_mixture_of_other_formulas": [{"formula": "ScMg", "space_group": "Pm-3m", "share_of_atoms": 0.583, "formation_energy_eV_per_atom": -0.039, "structure_is_from": "the Materials Project"}, {"formula": "Sc2Sb", "space_group": "P4/nmm", "share_of_atoms": 0.25, "formation_energy_eV_per_atom": -0.899, "structure_is_from": "the Materials Project"}, {"formula": "ScMg3", "space_group": "P6_3/mmc", "share_of_atoms": 0.167, "formation_energy_eV_per_atom": -0.033, "structure_is_from": "the Materials Project"}], "energy_above_that_mixture_meV_per_atom": 44}, "notes_on_the_results": {"notes": ["DFT often gives a metal weak moments that the real one lacks, so this one's may not be real.", "In its magnetic order, a distortion strains the crystal by up to 1.4% and shifts atoms by up to 0.02 Å, which is averaged out in the structure that is given."]}, "run_times": {"relaxation_and_ground_state": ["The learned potential PET-MAD, first guess at the structure, which DFT may not use (12 atoms): 17 s on 4 vCPUs (AMD EPYC).", "r²SCAN single point, 9 runs (12 atoms): from 11 s (144 k-points, light settings) to 76 s (144 k-points, spin-polarised, light settings) on 4 vCPUs (AMD EPYC), summing to 6.5 min.", "r²SCAN single point, 39 runs (spin-polarised): from 10 s (12 atoms, 160 k-points, light settings) to 2.3 min (24 atoms, 192 k-points) on 16 vCPUs (AMD EPYC), summing to 19 min.", "r²SCAN relaxation, 5 runs (spin-polarised): from 22 s (12 atoms, 144 k-points, 5 steps) to 3.3 min (24 atoms, 192 k-points, 5 steps) on 16 vCPUs (AMD EPYC), summing to 7.5 min.", "r²SCAN single point with band energies (24 atoms, 192 k-points, bands at 141 k-points, spin-polarised): 1.9 min on 16 vCPUs (AMD EPYC).", "r²SCAN single point with density of states (24 atoms, 36 k-points, 288-point k-mesh for the density of states, spin-polarised): 44 s on 16 vCPUs (AMD EPYC).", "r²SCAN+SOC single point with density of states (24 atoms, 36 k-points, 288-point k-mesh for the density of states): 2.6 min on 16 vCPUs (AMD EPYC).", "Together these used 8.9 vCPU-hours."]}}